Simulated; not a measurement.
{"formula": "AgScPuS4", "space_group": "Imma", "property": "refractive index and optical absorption", "method": {"name": "r²SCAN by independent particles, moved to HSE06's gap, without excitons, local fields, phonons or spin–orbit coupling", "program": "dft", "known_error": "We have no test on magnets, and in our tests on 54 other crystals with direct gaps over 1.2 eV, it missed the refractive index measured below the gap by 3% on average."}, "notes": ["Spin–orbit coupling, which is left out, splits a partly filled f shell, and may change the gap and this spectrum markedly.", "The onsets share the error of HSE06's gap. We have no test on such magnets, and in our tests on four magnetic dioxides of actinides HSE06 missed the measured gap by 0.3 eV on average.", "The remaining notes are on the crystal's structure and ground state.", "A partly filled 5f shell has several states in r²SCAN, and a calculation can end in one that is up to 0.1 eV per atom above the lowest, with another gap and another ranking of the magnetic orders.", "r²SCAN puts the filled 5f levels of plutonium too high and the empty ones too low, so the real gap may be much wider than r²SCAN's.", "r²SCAN can choose the wrong magnetic order, or give one to a crystal that really has none."], "caution": "Some of these results are doubtful; see the notes after them.", "structure": {"cell": {"a": 7.514, "b": 8.096, "c": 10.844}, "sites": [["Ag", "4e", 0, 0.25, 0.6444], ["Sc", "4c", 0.25, 0.25, 0.25], ["Pu", "4a", 0, 0, 0], ["S", "8h", 0, 0.0301, 0.2465], ["S", "8i", 0.2372, 0.25, 0.0118]], "relaxed_in": "r²SCAN", "starting_structure": "a calculated one from the Alexandria database"}, "values": {"refractive_index_at_long_wavelengths": 2.69, "electronic_permittivity": 7.24, "refractive_index_at_589_nm": 3.3, "refractive_index_at_589_nm_by_polarisation": {"along a": 2.96, "along b": 3.71, "along c": 3.23}, "birefringence_at_long_wavelengths": 0.203, "birefringence_at_589_nm": 0.748, "abbe_number": null, "onset_of_direct_absorption_at_1_per_μm_eV": 1.59, "onset_above_band_gap_eV": 0.26, "onset_of_direct_absorption_at_10_per_μm_eV": 2.19, "direct_absorption_at_589_nm_per_μm": 7.9, "efficiency_of_an_ideal_solar_cell_0.5_μm_thick_by_direct_absorption_percent": 24.1}, "ground_state": {"method": "r²SCAN", "program": "dft", "energy_above_hull_meV_per_atom": 0, "magnetic_order": "antiferromagnetic", "kind_of_order_is_decided_in_this_method": false}, "notes_on_the_results": {"notes": ["Every transition is moved up by 0.91 eV, which makes the least direct gap 1.46 eV, as in HSE06. The band gap in HSE06 is 1.34 eV, and without phonons nothing is absorbed between the two.", "The transition across r²SCAN's least direct gap is forbidden or nearly so: its Kane energy 2|p|²/m is under 0.01 eV. The first transition at that point whose mean Kane energy is 1 eV or more lies 2.32 eV higher.", "Some polarisation reaches 1 per μm at 1.56 eV, and at 2.02 eV all of them do, a spread of 0.47 eV. By axis, it is first reached at 1.62 eV along a, 1.66 eV along b and 1.57 eV along c.", "Up to 8 eV, the mean ε₂, smoothed by 0.1 eV, has peaks of 4.5 at 2.7 eV, 8.7 at 4.1 eV and 5.8 at 5.7 eV.", "Light of 589 nm lies above the direct gap, so the index there is the real part of a complex one, which we haven't tested and which can change fast with the wavelength. The mean index doesn't rise from 656 nm to 486, where it is 3.06 and 3.02, so it has no Abbe number.", "Sunlight (AM1.5G) offers 35.1 mA/cm² above the band gap of 1.34 eV, of which a film 500 nm thick on a mirror, with no reflection at its front, absorbs 25.4 by direct transitions. With only the radiative loss of a perfect absorber with that gap, a film's efficiency would be 24.1%. That is as uncertain as the absorption near the edge.", "The shift exceeds the gap that it corrects, so the strength of the absorption near the edge is uncertain. Where that absorption is strong, the index is uncertain too, even at long wavelengths. In a magnet one shift for all transitions is crude, and those within an ion's own shell, which colour many such crystals, are missing. With Pu, spin–orbit coupling could lower the edge by anything from almost nothing to about 1.2 eV, and no value from this spectrum is corrected for that. If p, d or f levels of Pu form a band edge, spin–orbit coupling mixes them, which can brighten a weak or forbidden transition, though not one that parity forbids, and can shrink the spread between polarisations. r²SCAN misplaces the f levels of Pu, so the transitions from or to them are unreliable.", "The order of its spins splits polarisations that the given structure makes alike, so the spread of the onsets is unsure, and the birefringence may owe something to that order.", "The remaining notes are on the crystal's structure and ground state.", "The ground state's moments on plutonium are the spins alone, without the orbital moments that spin–orbit coupling brings. The real moments on plutonium, and their order, may be quite different, or they may vanish.", "The magnetic order is undecided, since the lowest states are too close to rank with confidence.", "The gap depends on the order: in r²SCAN and on the same k-points, another state, with a net moment of 4.0 μB per formula unit, has a gap that is 0.11 eV narrower.", "The ground state's band edges weren't searched for again with spin–orbit coupling, so its gap with that may be too wide."]}, "run_times": {"this_property": ["HSE06 single point with band energies, 2 runs (28 atoms, 15 k-points, bands at 6 k-points, spin-polarised): 18 to 19 min each on 32 vCPUs (Intel Xeon).", "PBEsol+U single point, 2 runs (28 atoms, 4 k-points, spin-polarised): 34 s to 8.0 min each on 4 vCPUs (Intel Xeon).", "PBEsol+U search for the lowest filling of the orbitals (28 atoms, 4 k-points, spin-polarised, light settings): 21 min on 4 vCPUs (Intel Xeon).", "r²SCAN single point with independent-particle optics, 2 runs (28 atoms, 64 k-points, spin-polarised): 3.3 min (1 k-point for the optics, 109 empty bands) and 64 min (190 empty bands, k·p interpolation between the k-points) on 16 vCPUs (Intel Xeon).", "Together these used 40 vCPU-hours."]}}